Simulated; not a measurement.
{"material": "amorphous SiO₂/largely crystalline HfO₂ with an oxide layer of 50% Sr and 50% Ta", "family": "dipole layers between amorphous silica and largely crystalline hafnia", "design": {"dopant": "Ta", "codopant": "Sr", "share": 50}, "added_cations_1e14_per_cm2": {"Sr": 3.63, "Ta": 3.63}, "method": "Learned potentials made this structure. NEP89 quenched the two films, and PET-MAD relaxed them, and then, with every mass set to 25 u, melted the middle of the stack at 5000 K, held it at 3200 K for 4.5 ps, cooled it to 1400 K in 9 ps and then to 100 K, and relaxed it. r²SCAN at 500 eV (PAW, Γ point, dipole correction) then relaxed it for up to 12 steps, towards 0.12 eV/Å. Atoms tagged 0 stayed where the potentials put them, and those tagged 2 moved as one body. The undoped stacks' and crystalline oxides' values were calculated beforehand in the DFT code, with the same PAW files. A threshold shift is the vacuum step of a blank, which is the same stack with a layer of HfO₂, less this stack's.", "check_against_measurements": "This method missed its check: for six elements, differences between mean shifts were 0.32 V off, where 0.25 was allowed and predicting no change gives 0.44. That supports a large change's direction, and not its size. The other quantities are unchecked. Measured with Sr alone, in other stacks: the most negative of five caps of unknown dose (Kirsch et al., Applied Physics Letters, 2008), whose shifts were 0.25 to 0.6 V in size (Sivasubramani et al., VLSI Symposium 2007).", "limits": "There is no silicon channel, gate metal or fixed charge, and the layer was put at the interface by hand. The potentials have no explicit long-range electrostatics. PET-MAD's energies favour large dipoles more than r²SCAN's do, so it probably exaggerates differences between layers. The slab's free faces can set its gap. The melt's height is fixed by an assumed volume for each oxide, which the added thickness mostly repeats.", "note": "This is one small glass. Its step scatters from glass to glass by 0.6 to 1.2 V, depending on the layer, so only the mean of many is a prediction. A state's shares are as the DFT code divides it among the atoms, and another division would give other shares.", "zero_of_the_shifts": "The blank only adds HfO₂ to HfO₂, which should shift nothing, yet its vacuum step lies 0.26 ± 0.05 V from that of the stack with no layer, for an unknown cause. So the zero of these shifts is unsure by about that much, and those from the blank were mostly more negative than the measured ones.", "threshold_shift_of_all_cells_V": {"mean": -0.627, "standard_error": 0.074, "cells": 128, "mean_from_the_stack_with_no_layer": -0.362}, "r2SCAN": {"vacuum_step_hafnia_less_silica_eV": -1.865, "slab_gap_eV": 3.622, "highest_filled_state_shares": {"O": 0.94, "Si": 0.03, "Hf": 0.0, "Ta": 0.0, "Sr": 0.03}, "lowest_empty_state_shares": {"O": 0.37, "Si": 0.01, "Hf": 0.17, "Ta": 0.44, "Sr": 0.01}, "threshold_shift_V": -0.059, "largest_force_left_eV_per_angstrom": 0.058, "dopants": {"Sr": {"effective_coordination_number": 4.73, "oxygen_bond_angstrom": 2.534, "share_of_its_oxygens_on_Si": 0.55, "share_of_its_oxygens_on_Hf": 0.35}, "Ta": {"effective_coordination_number": 5.0, "oxygen_bond_angstrom": 1.943, "share_of_its_oxygens_on_Si": 0.27, "share_of_its_oxygens_on_Hf": 0.59}}, "Si_O_Si_bridges": 43, "oxygens_on_one_Si": 10, "O_O_bonds": 0}, "structure_from_the_learned_potentials": {"cell_angstrom": [10.5, 10.5, 29.0], "elements": "O O O O O Si O Si O O O O Si O Si O Si O Si O O O O Si O Si Si Si O Si O O O Si O Si Si O Si Si O O Si O O Si O Si O O O O O O O Si Si O O O O Si O O O O O O Si O O Si O O O O Hf O Hf Hf Hf Hf O O O O O O O Hf O O O O O O Hf O Hf Hf O O O O O O Hf O O O O Hf O Hf O O O Hf O Hf O O O O Hf O O O O O Hf Hf Hf O O Hf Hf O O Hf O Hf Hf Hf O O O Ta Ta O Sr Sr O Sr O Ta O O O Ta O Sr O O O O", "tags": "1110100010101001100111111110100100011111110100100011001110100000010000101121112222212122212111212212111121221121212122222211221222121111121121121111111111111111111111", "positions_angstrom": [[4.62, 1.652, 10.334], [2.448, 7.676, 9.667], [6.709, 5.729, 11.889], [7.817, 4.798, 7.798], [0.143, 3.366, 12.383], [1.522, 1.25, 6.048], [5.402, 3.393, 7.542], [4.64, 0.647, 6.179], [9.764, 6.957, 16.452], [2.52, 8.545, 5.228], [3.97, 4.195, 9.6], [1.077, 5.396, 6.528], [4.9, 0.376, 9.31], [9.558, 6.74, 7.76], [8.636, 4.002, 6.642], [9.169, 1.071, 8.711], [2.813, 7.4, 11.267], [3.071, 0.876, 5.934], [10.462, 2.067, 8.401], [7.811, 1.906, 10.815], [3.212, 8.686, 12.081], [9.114, 6.882, 12.063], [8.86, 9.937, 10.565], [10.173, 3.022, 13.915], [0.585, 0.909, 11.463], [0.102, 7.433, 12.489], [8.013, 0.674, 9.86], [1.106, 8.886, 5.945], [10.485, 4.278, 14.93], [4.436, 5.568, 5.546], [0.708, 10.421, 5.485], [0.52, 2.837, 9.702], [4.964, 9.688, 5.545], [10.241, 6.297, 6.34], [1.336, 2.779, 5.442], [10.434, 8.142, 15.546], [5.082, 5.44, 12.241], [9.019, 0.241, 13.024], [3.973, 3.078, 10.778], [9.865, 10.306, 11.754], [4.036, 6.278, 11.336], [9.045, 5.091, 10.159], [2.011, 4.146, 6.074], [0.27, 9.009, 12.099], [1.316, 8.785, 7.572], [4.153, 4.334, 8.026], [2.503, 2.726, 11.39], [5.995, 3.208, 6.017], [0.04, 7.7, 5.562], [4.352, 5.691, 7.167], [1.395, 6.701, 11.851], [0.126, 7.423, 14.108], [7.597, 3.036, 5.911], [9.241, 5.176, 5.673], [3.475, 10.005, 9.328], [0.885, 2.508, 11.23], [8.067, 6.152, 11.038], [9.753, 3.099, 7.383], [4.289, 1.652, 13.943], [5.626, 4.54, 5.152], [3.855, 8.33, 7.466], [4.02, 8.399, 5.837], [4.667, 7.1, 5.101], [5.421, 1.825, 5.413], [1.115, 1.322, 7.593], [6.473, 10.475, 9.621], [2.792, 3.655, 7.428], [5.012, 0.698, 7.763], [2.661, 8.774, 8.489], [3.067, 4.83, 5.032], [4.925, 3.797, 11.898], [8.626, 5.834, 8.728], [0.616, 5.495, 18.23], [2.351, 6.195, 16.307], [2.321, 1.94, 23.966], [4.13, 9.412, 15.265], [4.09, 9.211, 19.903], [8.277, 5.267, 18.076], [7.571, 8.338, 23.539], [2.319, 5.752, 22.444], [0.57, 8.339, 23.542], [0.571, 3.087, 23.541], [7.571, 6.865, 22.151], [9.263, 0.163, 20.294], [0.57, 9.589, 21.957], [2.729, 1.096, 16.489], [0.571, 1.616, 22.152], [5.822, 7.193, 23.965], [0.571, 4.339, 21.959], [7.75, 4.316, 19.764], [9.318, 9.632, 23.913], [7.193, 0.43, 14.809], [3.602, 8.227, 17.792], [3.895, 0.051, 18.362], [9.32, 1.94, 23.965], [7.224, 2.631, 18.798], [4.071, 8.338, 23.542], [7.57, 1.615, 22.151], [5.788, 1.277, 18.522], [5.82, 5.751, 22.443], [9.363, 9.384, 15.529], [2.286, 0.248, 20.332], [5.874, 5.0, 20.219], [9.343, 8.135, 20.092], [2.32, 7.191, 23.968], [9.414, 5.564, 20.267], [5.819, 0.502, 22.441], [9.32, 7.191, 23.967], [5.74, 0.274, 20.305], [9.098, 1.654, 16.638], [4.068, 4.337, 21.96], [0.577, 9.397, 19.873], [7.57, 9.588, 21.956], [2.33, 6.768, 18.472], [4.068, 9.588, 21.958], [7.887, 7.95, 18.127], [2.318, 9.633, 23.916], [2.32, 0.502, 22.442], [0.571, 6.866, 22.152], [9.32, 0.503, 22.44], [5.82, 1.942, 23.966], [5.82, 4.383, 23.918], [7.652, 6.88, 9.612], [4.261, 2.631, 18.656], [7.57, 3.087, 23.542], [4.07, 1.615, 22.152], [5.478, 3.742, 15.789], [4.07, 6.864, 22.155], [7.568, 4.338, 21.958], [2.317, 4.382, 23.918], [9.138, 1.376, 18.581], [9.321, 5.752, 22.443], [7.532, 9.158, 19.84], [2.276, 2.983, 20.167], [7.498, 0.038, 18.316], [4.394, 5.516, 15.789], [4.003, 4.29, 19.793], [9.32, 4.381, 23.915], [2.366, 8.174, 20.063], [1.264, 4.5, 16.422], [5.821, 9.633, 23.915], [2.334, 1.559, 18.7], [0.644, 4.142, 19.802], [4.07, 3.087, 23.543], [8.565, 2.764, 14.115], [5.47, 1.095, 16.582], [1.371, 8.934, 15.875], [4.268, 2.231, 15.647], [9.379, 6.893, 18.484], [0.575, 8.01, 18.343], [6.588, 8.906, 16.168], [7.79, 4.839, 15.725], [5.772, 8.207, 19.882], [2.486, 0.022, 13.15], [0.553, 0.419, 18.458], [8.971, 0.717, 14.954], [4.712, 5.611, 13.793], [0.329, 1.617, 14.405], [1.102, 3.073, 17.925], [2.996, 9.629, 16.596], [2.925, 3.69, 15.725], [6.648, 1.846, 12.775], [9.492, 2.983, 19.79], [3.851, 5.378, 18.144], [2.326, 5.542, 20.245], [5.98, 6.54, 16.066]]}, "structure_after_r2SCAN": {"cell_angstrom": [10.5, 10.5, 29.0], "elements": "O O O O O Si O Si O O O O Si O Si O Si O Si O O O O Si O Si Si Si O Si O O O Si O Si Si O Si Si O O Si O O Si O Si O O O O O O O Si Si O O O O Si O O O O O O Si O O Si O O O O Hf O Hf Hf Hf Hf O O O O O O O Hf O O O O O O Hf O Hf Hf O O O O O O Hf O O O O Hf O Hf O O O Hf O Hf O O O O Hf O O O O O Hf Hf Hf O O Hf Hf O O Hf O Hf Hf Hf O O O Ta Ta O Sr Sr O Sr O Ta O O O Ta O Sr O O O O", "tags": "1110100010101001100111111110100100011111110100100011001110100000010000101121112222212122212111212212111121221121212122222211221222121111121121121111111111111111111111", "positions_angstrom": [[4.702, 1.611, 10.322], [2.504, 7.65, 9.652], [6.822, 5.66, 11.898], [7.817, 4.798, 7.798], [0.276, 3.281, 12.357], [1.522, 1.25, 6.048], [5.402, 3.393, 7.542], [4.64, 0.647, 6.179], [10.147, 6.795, 16.425], [2.52, 8.545, 5.228], [3.991, 4.16, 9.602], [1.077, 5.396, 6.528], [4.94, 0.337, 9.298], [9.558, 6.74, 7.76], [8.636, 4.002, 6.642], [9.185, 1.064, 8.712], [2.916, 7.342, 11.23], [3.071, 0.876, 5.934], [10.462, 2.067, 8.401], [7.848, 1.832, 10.834], [3.286, 8.618, 12.074], [9.235, 6.792, 12.065], [8.915, 9.884, 10.53], [10.438, 2.896, 13.904], [0.692, 0.826, 11.349], [0.246, 7.336, 12.418], [8.045, 0.622, 9.851], [1.106, 8.886, 5.945], [10.798, 4.12, 14.932], [4.436, 5.568, 5.546], [0.708, 10.421, 5.485], [0.565, 2.834, 9.685], [4.964, 9.688, 5.545], [10.241, 6.297, 6.34], [1.336, 2.779, 5.442], [10.772, 7.987, 15.5], [5.192, 5.391, 12.213], [9.242, 0.139, 12.997], [4.062, 3.033, 10.762], [9.993, 10.209, 11.665], [4.173, 6.254, 11.301], [9.083, 5.052, 10.125], [2.011, 4.146, 6.074], [0.383, 8.893, 11.961], [1.316, 8.785, 7.572], [4.153, 4.334, 8.026], [2.6, 2.634, 11.375], [5.995, 3.208, 6.017], [0.04, 7.7, 5.562], [4.352, 5.691, 7.167], [1.525, 6.582, 11.786], [0.348, 7.321, 14.034], [7.597, 3.036, 5.911], [9.241, 5.176, 5.673], [3.49, 9.997, 9.334], [0.987, 2.435, 11.176], [8.158, 6.106, 11.043], [9.753, 3.099, 7.383], [4.555, 1.45, 13.905], [5.626, 4.54, 5.152], [3.855, 8.33, 7.466], [4.02, 8.399, 5.837], [4.667, 7.1, 5.101], [5.421, 1.825, 5.413], [1.115, 1.322, 7.593], [6.519, 10.422, 9.579], [2.792, 3.655, 7.428], [5.012, 0.698, 7.763], [2.661, 8.774, 8.489], [3.067, 4.83, 5.032], [5.009, 3.755, 11.879], [8.626, 5.834, 8.728], [0.99, 5.282, 18.209], [2.696, 5.984, 16.299], [2.745, 1.665, 23.926], [4.532, 9.181, 15.264], [4.492, 8.976, 19.854], [8.672, 5.043, 18.047], [7.995, 8.062, 23.499], [2.743, 5.476, 22.404], [0.994, 8.063, 23.502], [0.995, 2.812, 23.501], [7.995, 6.589, 22.111], [9.669, -0.088, 20.25], [0.994, 9.314, 21.917], [3.1, 0.872, 16.459], [0.995, 1.341, 22.112], [6.245, 6.917, 23.925], [0.995, 4.064, 21.919], [8.166, 4.074, 19.724], [9.742, 9.356, 23.873], [7.506, 0.268, 14.834], [3.972, 8.003, 17.759], [4.308, -0.181, 18.3], [9.743, 1.665, 23.925], [7.625, 2.393, 18.774], [4.495, 8.062, 23.502], [7.993, 1.34, 22.111], [6.192, 1.042, 18.471], [6.244, 5.476, 22.403], [9.712, 9.242, 15.509], [2.721, -0.005, 20.286], [6.289, 4.75, 20.187], [9.748, 7.888, 20.062], [2.744, 6.916, 23.928], [9.829, 5.321, 20.234], [6.243, 0.227, 22.401], [9.744, 6.915, 23.927], [6.152, 0.024, 20.258], [9.495, 1.478, 16.622], [4.492, 4.062, 21.92], [0.992, 9.164, 19.835], [7.994, 9.313, 21.916], [2.721, 6.539, 18.45], [4.492, 9.312, 21.918], [8.272, 7.717, 18.095], [2.742, 9.357, 23.876], [2.743, 0.227, 22.402], [0.994, 6.59, 22.112], [9.744, 0.227, 22.4], [6.244, 1.666, 23.926], [6.243, 4.108, 23.878], [7.702, 6.88, 9.654], [4.677, 2.411, 18.62], [7.994, 2.812, 23.502], [4.494, 1.34, 22.112], [5.816, 3.557, 15.628], [4.494, 6.588, 22.115], [7.992, 4.063, 21.918], [2.741, 4.107, 23.878], [9.534, 1.146, 18.551], [9.744, 5.476, 22.403], [7.926, 8.922, 19.793], [2.69, 2.735, 20.142], [7.898, -0.195, 18.259], [4.722, 5.329, 15.754], [4.42, 4.062, 19.745], [9.744, 4.105, 23.875], [2.776, 7.925, 20.047], [1.608, 4.3, 16.406], [6.245, 9.358, 23.875], [2.745, 1.336, 18.669], [1.058, 3.902, 19.768], [4.494, 2.811, 23.503], [8.843, 2.632, 14.164], [5.833, 0.949, 16.541], [1.731, 8.721, 15.806], [4.597, 2.036, 15.608], [9.78, 6.676, 18.457], [0.983, 7.799, 18.316], [6.962, 8.667, 16.109], [8.137, 4.65, 15.722], [6.173, 7.969, 19.845], [2.629, 0.027, 13.057], [0.965, 0.198, 18.435], [9.275, 0.562, 14.931], [4.837, 5.548, 13.769], [0.63, 1.484, 14.312], [1.52, 2.867, 17.908], [3.366, 9.4, 16.557], [3.262, 3.483, 15.728], [6.865, 1.823, 12.862], [9.903, 2.748, 19.748], [4.25, 5.157, 18.104], [2.734, 5.291, 20.208], [6.333, 6.318, 16.011]]}, "run_times": ["melt and quench of 2 cells with the learned potential PET-MAD, 64 runs (166 atoms): 3,141 to 6,192 s each on 4 vCPUs (AMD EPYC).", "r²SCAN relaxation, 128 runs (166 atoms): 117 to 1,399 s each on 16 vCPUs (AMD EPYC, Intel Xeon).", "HSE06 single point, 4 runs (166 atoms): 472 to 750 s each on 16 vCPUs (AMD EPYC, Intel Xeon)."]}